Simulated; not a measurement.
{"film": "amorphous In–Ga–Zn oxide (In:Ga:Zn = 4:2:3)", "defect": "one added H", "method": "Plane-wave PAW DFT in VASP 6.6.1, with the potentials In_d, Ga_d_GW, Zn, O and H, at 450 eV, in a periodic amorphous cell of about 72 metal atoms, made self-consistent at the one k-point (¼, ¼, ¼). Each run begins with a rough one in PBEsol, which in a charged cell gives a BRMIX warning, as it starts from neutral atoms. Every run is a single point at a structure that r²SCAN relaxed in our DFT code, in a cell that a learned potential had quenched. A defect's structure is a minimum from a search about one site. It needn't be the lowest there, nor its charge the stable one. The cell has one defect for about 100 O, and a uniform background cancels any charge. Its O are matched to the perfect film's by the least movement, which also names any vacant site, and a distance from the defect is from the nearest of that site and its H. r²SCAN and LAK are meta-GGAs, and HSE06 is a screened hybrid. A shift is a core electron's binding energy, as XPS sees it, less its element's mean in the perfect cell. An initial-state shift has no hole, and is that of the depth of r²SCAN's 1s level, for the metals too. A shift with the hole comes from the cost in total energy of taking an electron from one atom's O 1s, In 3d, Ga 2p or Zn 2p shell and out of the cell, while the valence electrons relax, without spin, and the atoms and the other core electrons are held. That cost less the 1s level's depth is set against its mean over eight O, or two atoms of that metal, drawn at random from the perfect cell, and the difference is added to the initial-state shift. A defect's cell is aligned with the perfect one on the levels of the half of the atoms that lie furthest from the defect. The atoms described are any hydroxyl's O, the nearest metal to any H on metal and, where electrons are trapped, the nearby metal or pair of metals whose spheres gain most s electrons in r²SCAN. Beside an H, those must also match the metals that hold the electrons in our DFT code. If that leaves no O or no metal, the most changed one is added, which is that within 4 Å whose 1s level the defect moves most, up or down. In, Ga and Zn count as bonded to O within 2.65, 2.35 and 2.5 Å, and to H within 2.45, 2.2 and 2.25, and H to O within 1.3.", "film's_making": "The film is modelled by 6 cubic, periodic and stoichiometric cells of 168 atoms, with no surface and no hydrogen of their own. A learned potential cooled each from a melt, at 10 K/ps from 1,900 to 700 K, at no pressure. 2 more of this film's cells were dropped for beginning to crystallise. r²SCAN relaxed the cells to zero pressure, though a cube keeps a shear stress of about 1 GPa, and aged them: it put a vacancy (neutral, and +2) or a proton at each O, or a hydride beside each metal atom, relaxed, undid that and relaxed again, and kept any form that was over 0.04 eV lower with no O–O or metal–metal bond. A wider search can still find lower ones. A sputtered or ALD film isn't made so, and its structure may differ.", "known_errors": "An initial-state shift can have the wrong sign beside a defect: in our first 450 or so defects, r²SCAN's hole added 0.4 to 1.0 eV at a hydroxyl, and took 0.3 to 1.0 eV from a metal with trapped electrons, 0.2 ± 0.1 from a hydride's metal and 0.1 ± 0.2 from an O beside a vacancy. Beside a charged defect that was alone, with no free carriers, the shifts would be roughly 0.2 eV higher for each positive charge and lower for each negative one, which can be 100% of them, and that isn't added. The few drawn atoms leave the zero of the shifts with a hole unsure by about 0.04 eV, or 8% of a shift of 0.5 eV. In five defects' cells, a cutoff of 600 eV or four k-points moved r²SCAN's shifts by at most 0.01 eV, or 2% of their mean size. Between gases, such shifts were within about 5% of those of PySCF with all electrons, though each metal had only two or three gases. No larger cell was tried, and no second code has repeated a film.", "lab_check": "Against hydroxyls' measured O 1s shifts in eight crystalline hydroxides and oxyhydroxides, r²SCAN's were 14% (0.16 eV) off on average, mostly too small, which passes our bar of 25%. LAK's and HSE06's were 12% off. In amorphous InGaZnO₄, ZnGa₂O₄ and ZnAl₂O₄, seven separations of O 1s from a metal's line, less the same in that metal's own oxide, were 92% (0.23 eV) off in r²SCAN, which misses that bar, though the sources themselves scatter by 0.1 to 0.3 eV. The shifts of metal–metal bonds in GaSe and InSe had the right sign and were 33% too small, but are too few for a test. No shift at a vacancy or a hydride was checked.", "series": "XPS shifts: added H atoms in amorphous In–Ga–Zn oxide (In:Ga:Zn = 4:2:3)", "cell": {"name": "cell 3, site 147", "atoms_with_no_defect": "In32 Ga16 Zn24 O96", "side_Å": 13.0, "film's_density_g/cm³": 6.04}, "charge": "−1", "hydrogen_is": "H on metal", "atoms_within_4_Å_of_the_defect_or_described_below,_by_their_numbers_in_this_cell,_xyz_in_Å": "H 168: 0.00 0.00 0.00; In 23: -0.30 1.74 -0.63; In 31: 1.04 -1.13 1.15; O 155: -0.08 0.10 -2.64; O 164: 0.77 0.44 2.62; O 147: -2.13 1.84 0.64; O 110: 2.80 0.51 0.71; O 119: 0.32 2.84 1.19; O 90: 1.85 -2.49 -0.24; O 146: 1.67 2.16 -1.62; O 145: -0.28 -2.38 2.14; O 142: -3.30 -0.97 -0.05; Zn 52: -0.82 -1.61 -2.95; Zn 62: 2.12 2.24 1.64; In 4: -0.68 1.87 2.98; O 83: -1.33 2.60 -2.27; Ga 41: -3.60 0.81 0.34; Ga 32: 3.40 1.37 -0.83; O 86: 3.20 0.00 -2.13; In 5: 1.72 0.94 -3.41; Zn 49: 3.39 -1.74 -1.05", "about_this_form": ["This form came from a search for H on metal, which usually isn't the lowest at this charge: in r²SCAN a hydroxyl beside a metal–metal bond is often lower.", "The film doesn't go back once this defect is undone, so its changes include a lasting rearrangement."], "atoms": [{"line": "O 1s of atom 155", "is": "the most changed O within 4 Å", "neighbours_(and_how_many_O_each_metal_has)": "Zn at 1.88 Å (4 O), In at 2.12 Å (6 O), In at 2.17 Å (6 O), In at 2.60 Å (5 O)", "from_the_defect_Å": 2.65, "in_the_perfect_film": "Zn at 1.87 Å (3 O), In at 2.08 Å (5 O), In at 2.14 Å (6 O)", "moved_from_there_Å": 2.07, "initial-state_shift_in_r²SCAN_eV": -0.47, "of_which_the_change_from_the_perfect_film_eV": -0.38, "shift_with_the_hole_eV": {"r²SCAN": -0.71, "LAK": -0.72, "HSE06": -0.74}}, {"line": "In 3d of atom 23", "is": "the nearest metal to an H on metal", "neighbours": "O at 2.12, 2.22, 2.23, 2.24 and 2.60 Å; H at 1.87 Å; nearest metal Zn at 3.36 Å", "from_the_defect_Å": 1.87, "in_the_perfect_film": "O at 2.08, 2.12, 2.14, 2.18 and 2.29 Å; nearest metal Zn at 3.30 Å", "moved_from_there_Å": 0.13, "initial-state_shift_in_r²SCAN_eV": 0.49, "of_which_the_change_from_the_perfect_film_eV": 0.26, "shift_with_the_hole_eV": {"r²SCAN": 0.23, "LAK": 0.24, "HSE06": 0.26}}], "other_atoms_within_4_Å": {"columns": "the atom (and its neighbours), its distance from the defect in Å, its initial-state shift in r²SCAN, and the change in that from the perfect film, in eV", "rows": ["In 31 (5 O and 1 H, was 6 O) 1.91 -0.06 0.35", "O 164 (In3Zn) 2.77 -0.38 -0.05", "O 147 (InGaZn) 2.89 0.06 -0.02", "O 110 (InGa2Zn) 2.94 0.13 -0.02", "O 119 (In3Zn) 3.10 -0.02 -0.17", "O 90 (InZn2) 3.11 -0.29 0.16", "O 146 (In3Ga) 3.17 0.12 -0.19", "O 145 (In3) 3.22 -0.70 0.06", "O 142 (InGa2) 3.44 0.31 0.11", "Zn 52 (4 O, was 3 O) 3.46 0.16 -0.55", "Zn 62 (5 O) 3.49 0.01 -0.07", "In 4 (5 O) 3.58 -0.39 -0.04", "O 83 (In2Zn2) 3.70 0.11 -0.24", "Ga 41 (4 O) 3.71 -0.10 0.01", "Ga 32 (5 O) 3.76 -0.11 -0.06", "O 86 (In2GaZn) 3.85 -0.41 -0.19", "In 5 (6 O, was 5 O) 3.93 -0.46 -0.65", "Zn 49 (4 O) 3.95 -0.06 -0.01"]}, "initial-state_shifts_in_r²SCAN_of_the_cell's_96_O": {"mean_change_from_the_perfect_film_of_the_11_within_4_Å_eV": -0.09, "greatest_eV": {"here": 0.82, "at_the_same_sites_in_the_perfect_film": 1.06}, "number_over_+0.8_eV": {"here": 1, "at_the_same_sites_in_the_perfect_film": 2}}, "rough_addition_to_the_shifts_beside_the_defect_if_it_were_alone,_with_no_background_or_free_carriers,_as_a_point_charge_in_the_film's_calculated_static_permittivity_eV": -0.2, "mean_seconds_for_one_hole_on_16_vCPUs,_with_the_last_two_starting_from_r²SCAN's_orbitals": {"the start in PBEsol": 228, "r²SCAN": 390, "LAK": 518, "HSE06": 2673}, "run_times": ["r²SCAN ground state, with core levels and field gradients, in VASP, 2 runs (168 to 169 atoms): 552 to 706 s each on 16 vCPUs (AMD EPYC, Intel Xeon).", "single points with a core hole in r²SCAN, then LAK, then HSE06, in VASP, 2 runs (169 atoms): 3,612 to 4,008 s each on 16 vCPUs (AMD EPYC, Intel Xeon).", "LAK ground state, with core levels and field gradients, in VASP (169 atoms): 1,085 s on 16 vCPUs (AMD EPYC).", "HSE06 ground state, with core levels and field gradients, in VASP (169 atoms): 4,100 s on 16 vCPUs (AMD EPYC)."]}